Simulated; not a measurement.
{"formula": "La3SnO", "space_group": "C2/m", "property": "Mössbauer parameters", "of": {"nucleus": "119Sn"}, "method": {"name": "r²SCAN+rVV10", "program": "dft", "known_error": "In our tests its isomer shifts missed 27 measured ones by 0.12 mm/s on average, and its splittings were typically a quarter off, and too large for tin(II)."}, "notes": ["The parameters are for atoms at rest. Velocities are for the γ ray of 23.87 keV. The splitting has the sign of eQVzz, for the excited level's tabulated quadrupole moment Q of −132 mb (Stone, IAEA, INDC(NDS)-0833, 2021).", "The isomer shift is against CaSnO₃ or SnO₂, from the density at the nucleus by a straight line that is fitted to the measured shifts of 27 sites. How well it ranks similar crystals hasn't been tested.", "Spin–orbit coupling is left out, which can move the gradients at and beside Sn. In our tests it moved some heavy elements' by next to nothing, and Bi's in Bi₂Se₃ by over half."], "values": {"sites": {"Sn": {"isomer_shift_mm_per_s": 1.85, "quadrupole_splitting_mm_per_s": -0.55, "Vzz_1e21_V_per_m2": 6.24, "asymmetry": 0.62, "Vzz_axis": "at 53° to its shortest bond (to La)"}}}, "structure": {"cell": {"a": 14.555, "b": 4.82, "c": 8.931, "beta": 111.72}, "sites": [["La", "2a", 0, 0, 0], ["La", "2c", 0, 0, 0.5], ["La", "4i", 0.2512, 0, 0.3584], ["La", "4i", 0.3341, 0, 0.0052], ["Sn", "4i", 0.4391, 0, 0.7129], ["O", "4i", 0.1849, 0, 0.0738]], "relaxed_in": "r²SCAN+rVV10", "starting_structure": "a calculated one from the Alexandria database"}, "ground_state": {"method": "r²SCAN+rVV10", "program": "dft", "energy_above_hull_meV_per_atom": 93, "magnetic_order": "none"}, "notes_on_the_results": {"notes": ["By Löwdin's projections, Sn's valence shell holds 1.38 s and 3.18 p electrons, of which the p orbital along the axis of Vzz holds 1.05 electrons, and the two across it 1.07 each on average. These counts move charge from anions to cations, so they compare only between sites with like neighbours, and to about 0.03 electron. In our tests an imbalance of under 0.2 electron followed the gradient poorly. In a few test crystals an s electron was worth about +3.6 mm/s of shift, and a p electron −0.4.", "The remaining notes are on the crystal's structure and ground state.", "The crystal lies 93 meV per atom above another structure of this formula, one from Alexandria in space group Pm-3m."]}, "run_times": {"this_property": ["r²SCAN+rVV10 single point with electric field gradients, 2 runs (10 atoms): 56 s (756 k-points) and 76 s (1,470 k-points) on 16 vCPUs (Intel Xeon).", "r²SCAN+rVV10 single point (10 atoms, 300 k-points): 25 s on 16 vCPUs (Intel Xeon).", "Together these used 42 vCPU-minutes."]}}